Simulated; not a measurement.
{"formula": "CdZnSe2", "space_group": "P-4m2", "property": "point defect", "of": {"defect": "interstitial H"}, "method": {"name": "DD-RSH-CAM supercell at one k-point, with the atoms held where r²SCAN+rVV10 left them after a search in PBEsol, and corrected for its size", "program": "VASP 6.6.1, with our DFT code for the band gap and the permittivities, and pydefect 0.10.1 for the correction", "known_error": "Hydrogen's levels were 0.13 eV from measured ones on average in eight semiconductors."}, "notes": ["Charges from +1 to −1 were calculated, in a supercell of 48 atoms whose images lie 11.0 Å apart. There, at one mean-value k-point, away from Γ, VASP relaxed ten defect structures with PBEsol, and then, with r²SCAN+rVV10, the best at each charge that the defect held. A relaxation stops, often at its first step in the second functional, once it is predicted to gain under 4 meV more in the first or 8 meV in the second, and that gain is counted. One that runs out of steps may have up to 50 meV left. The size correction (after Kumagai and Oba) uses a static permittivity of 9.6 to 9.8 by axis.", "VASP then ran DD-RSH-CAM on four of the defect's structures and on the perfect cell, with the atoms held. Those are the states that were stable in r²SCAN or might become so, and the hybrid hasn't tested any other charge. The valence-band top is the perfect cell's highest level, moved by r²SCAN's step from its k-point to the true top, and the gap of 2.4 eV is DD-RSH-CAM's by our DFT code. DD-RSH-CAM's share of exact exchange falls from 100% at short range to 15% at long range, which is the inverse of the crystal's electronic permittivity, and is half way between at 0.4 Å.", "Only its likeliest places were calculated, so a lower one may have been missed. Only the nearest neighbours are listed, so longer bonds may be left out.", "The remaining notes are on the crystal's structure and ground state.", "The gap in r²SCAN+rVV10 is typically 20 to 30% too narrow, by our tests."], "structure": {"cell": {"a": 4.125, "c": 5.939}, "sites": [["Cd", "1a", 0, 0, 0], ["Zn", "1c", 0.5, 0.5, 0.5], ["Se", "2g", 0, 0.5, 0.2739]], "relaxed_in": "r²SCAN+rVV10", "starting_structure": "a calculated one from the Materials Project"}, "values": {"host_band_gap_eV": 2.38, "stable_charges": [1, -1], "transition_levels": [{"charges": "+1/-1", "above_valence_band_eV": 1.96, "below_conduction_band_eV": 0.42}]}, "ground_state": {"method": "r²SCAN+rVV10", "program": "our DFT code", "energy_above_hull_meV_per_atom": 14, "magnetic_order": "none"}, "notes_on_the_results": {"notes": ["As the Fermi level rises through the gap, the defect's charge goes from +1 to −1. (+1/−1) lies 1.96 eV above the valence-band top and 0.42 eV below the conduction-band bottom. It takes more than one electron at once (negative U), and there the charge 0 lies 0.40 eV higher by a hydrogen-like estimate.", "Counting from the valence-band top, the study from r²SCAN+rVV10's energies, in HSE06's gap of 1.8 eV, has (+1/−1) at 1.46 eV. That puts (+1/−1) 0.38 eV below HSE06's conduction-band bottom.", "At a charge of +1, it has 1 Se at 1.48 Å, and one Zn atom has moved 0.7 Å away from it. At a charge of −1, it has 1 Zn at 1.66 Å, and one Zn atom has moved 1.0 Å towards it.", "The remaining notes are on the crystal's structure and ground state.", "Another structure of this formula, one built by analogy in space group I-42d, lies 10 meV per atom below the crystal."]}, "run_times": {"this_property": ["Our DFT code, r²SCAN DFPT permittivity and Born charges with their ground state (4 atoms, 216 k-points, 1,000-point k-mesh for the density and further k-points of its own for the field's response): 58 s on 4 vCPUs (AMD EPYC).", "Our DFT code, RPA@r²SCAN dielectric matrix at one q-point with its ground state (4 atoms, 4 k-points, 907 empty bands, 150 eV screening cutoff): 8 s on 16 vCPUs (AMD EPYC).", "Our DFT code, DD-RSH-CAM single point (4 atoms, 245 k-points): 34 s on 16 vCPUs (AMD EPYC).", "Our DFT code, r²SCAN single point, 2 runs (4 atoms): 8 s (96 k-points) and 8 s (392 k-points) on 4 vCPUs (AMD EPYC).", "Our DFT code, r²SCAN single point with band energies, 3 runs (4 atoms): from 6 s (96 k-points, bands at 3 k-points) to 13 s (245 k-points, bands at 4 k-points) on 4 vCPUs, summing to 28 s.", "Our DFT code, HSE06 single point (4 atoms, 245 k-points): 20 s on 16 vCPUs (AMD EPYC).", "Our DFT code, r²SCAN DFPT Γ-point phonons, permittivity and Born charges with their ground state (4 atoms, 216 k-points, 1,000-point k-mesh for the density and further k-points of its own for the field's response): 3.3 min on 4 vCPUs (Intel Xeon).", "pydefect, finite-size charge corrections, 16 runs: 2 to 3 s each on 4 vCPUs (AMD EPYC), summing to 40 s.", "Its runs, timed or not, include those on the perfect crystal, and the semilocal search for the defect's structures."]}}